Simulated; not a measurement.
{"formula": "CdO", "space_group": "Fm-3m", "property": "sound speeds, the Debye temperature, and rough estimates of the thermal conductivity", "method": {"name": "Christoffel's equation for sound, starting from the crystal as relaxed in BLYP", "program": "dft", "run_in": "BLYP", "by_quantity": ["Debye temperature, longitudinal speed of sound, transverse speed of sound: BLYP, from the elastic constants"], "in_general": "The elastic constants, from strained cells in the ground state's own method, give the speeds and the Debye temperature. Cahill's model gives the conductivity of a glass, and Slack's formula a rough one for the crystal, with no scattering calculated and the anharmonicity guessed from Poisson's ratio. In our test on 51 measured crystals, with r²SCAN's elastic constants, Slack's was typically off by a factor of 2.6, either way. The ground state's own program gives the stresses. Our own scripts fit the elastic constants to them, and apply the published formulas."}, "structure": {"cell": {"a": 4.833}, "sites": [["Cd", "4a", 0, 0, 0], ["O", "4b", 0.5, 0.5, 0.5]], "relaxed_in": "BLYP", "starting_structure": "a measured one from the Crystallography Open Database"}, "values": {"longitudinal_sound_speed_of_a_polycrystal_in_km/s": 4.73, "shear_sound_speed_of_a_polycrystal_in_km/s": 2.33, "Debye_mean_of_the_sound_speeds_in_km/s": 2.61, "highest_sound_speed_in_any_direction_in_km/s": 4.89, "lowest_sound_speed_in_any_direction_in_km/s": 2.04, "acoustic_impedance_of_a_polycrystal_in_MRayl": 35.8, "Debye_temperature_from_the_elastic_constants_in_K": 322, "least_lattice_thermal_conductivity_at_300_K_by_Cahill's_model_in_W/(m_K)": 0.82, "lattice_thermal_conductivity_at_300_K_by_Slack's_formula_in_W/(m_K)": null}, "notes_on_the_results": {"notes": ["Sound, from the elastic constants by the DFT code's BLYP: in a polycrystal 4.73 km/s lengthwise and 2.33 in shear, from a bulk modulus of 115 GPa, a shear modulus of 41.1 GPa and a density of 7.56 g/cm³. Its acoustic impedance is 35.8 MRayl.", "The three waves' speeds in km/s are 4.55, 2.56 and 2.56 along a. Over all directions they range from 2.04 to 4.89.", "Debye temperature: 322 K, from a mean speed of 2.61 km/s, which is over the single crystal's directions and weights the slowest waves most.", "Cahill's model gives 0.82 W/(m K) at 300 K for the conductivity that its lattice would have as a glass, which is roughly the least that it could have.", "In BLYP it is a metal, whose electrons carry and scatter heat, so Slack's estimate is left out."]}, "run_times": {"this_calculation": ["BLYP relaxation in a fixed cell for the elastic constants, 2 runs (2 atoms, 24×24×24 k-mesh, 1 step): 3 to 4 s each on 16 vCPUs (Intel Xeon)."]}}